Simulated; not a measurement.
{"defect": "a dangling bond on C, backed by three C", "place": "0.9 Å into the diamond from interface 1, diamond(111) under SiO₂", "stack": "SiO₂ on diamond(111)", "series": ["the dangling bonds of one stack, in a stack of SiO₂ on diamond(111)"], "model": "The clean cell has 294 atoms and is 10.1 × 11.0 Å in the plane. It repeats 10 Å of diamond and 10 Å of amorphous SiO₂, with no vacuum. In the plane the diamond has r²SCAN's lattice constant (a = 3.560 Å). The film is one small, fully bonded network of about 2.2 g/cm³, which stands in for the glass. Each face has 18 C–O bonds to the film. In r²SCAN the oxide's conduction band lies under the diamond's. The cell is one of 48 networks that were annealed by switching bonds under a model of springs, with four H atoms on chosen sorts of site. The learned potential PET-MAD relaxed the lowest, and r²SCAN chose among eight for a low energy, a clean gap, a small field in the channel and a usual density. The cell was aged until 47 anneals and pushes with PET-MAD proposed nothing that r²SCAN put 0.01 eV lower. r²SCAN then relaxed its atoms and its period. A real interface has many local structures, and this is only one.", "method": "Plane-wave PAW DFT in our DFT code, with waves that fade out about a cutoff of 510 eV and end at 561, the one k-point (¼, ¼, ¼) and 0.01 eV of Gaussian smearing. The meta-GGA r²SCAN and the screened hybrid HSE06 each relaxed all the atoms, at a fixed lattice. The learned potential PET-MAD, which knows no charge, relaxed 12 starts near this site and proposed 4 forms. Rough neutral single points, and then the relaxed states' orbitals, suggested which charges could be stable with the Fermi level between about -1.6 and 5.3 eV on HSE06's scale below. No charge past ±4 was tried, nor past ±2 in a cell that differs from the clean one only by an O atom or an added H. r²SCAN relaxed the likeliest forms, and some that were built by rule, with the charge +1, 0 or −1. HSE06 relaxed the lowest of them and further starts, with the charge +1, 0 or −1. Each charge's lowest state was then solved again, in every functional, with a free spin and a search for lower electronic states. A charge counts only if it stays at the defect. Its periodic images are removed by this study's own solution of Komsa and Pasquarello's model, with a Gaussian charge and a fitted dipole between layers of calculated permittivity, lined up at the far atoms. As a check, HSE06 relaxed each state again in a cell of twice the area, without that search. A layer's band edges are calculated apart, in the same functional on a k-mesh, and lined up by the potential at its inner atoms. They are the bulk material's, and lack a thin layer's confinement, though a monolayer's are those of the lone sheet. A crystal's have r²SCAN's shift from spin–orbit coupling, which nothing else has, and a glass's lie in the tails of its bands. No energy has vibrations or temperature.", "known_errors": "Against 10 measured levels of dangling bonds at Si and SiC under SiO₂, HSE06 was 0.58 eV off on average (28% of the gap). That failed our check, as it did no better between like cases than predicting no change. On Si its +1/0 levels were on average 0.31 eV too low (28%), and its 0/−1 levels 0.13 eV too high (12%). On SiC those of a C adatom over a second-layer C, which may not be the measured centre, were 2.01 eV too high (62%). On the hollow site, which was tried afterwards, its +1/0 level was 0.43 eV too low (13%), and its 0/−1 level 0.92 eV too high (28%). Against 46 measured levels of main-group defects in bulk crystals, placed in the middle of such stacks' channels, HSE06 gave a value for 43, and was 0.13 eV off on average (7% of the gap). That missed our marks, but beat predicting no change between like cases. Against 24 measured levels of transition metals placed likewise, HSE06 was 0.18 eV off on average (13% of the gap). That passed our check. Against 9 measured levels in insulators, which are less surely assigned, HSE06 gave a value for 7, and was 0.54 eV off on average (8% of the insulator's calculated gap), mostly too low. That missed our marks, but beat predicting no change between like cases. Against 36 measured valence offsets at insulators, HSE06 was 0.73 eV off on average (36% of their size), mostly too low. That missed our marks, but beat predicting no change between like cases. HSE06's isotropic hyperfine couplings were a median of 22% from 9 measured ones. That missed our marks, but beat predicting no change between like cases. A 4×4 k-mesh moved r²SCAN's formation energies of seven defects by up to 0.03 eV (about 1%) in a stack on Si that is 12 Å wide, and a Si vacancy's by 0.18 eV (about 5%) in one of 11 Å. The search for forms had one round unless the method says two, and it can miss a lower one, above all in a glass. After one round, a harder search put some charge over 0.1 eV lower in r²SCAN in 18 of 70 random defects, by 0.55 eV on average (19% of those formation energies) and up to 1.3. After two, a third round did so in 8 of 50 others, by 0.47 eV on average (23% of those formation energies) and up to 1.0. A state with fewer than two unpaired electrons had our DFT code's light search for lower electronic states, and its standard one lowered none of 180 such states. In 139 defects, VASP's r²SCAN levels on the same structures differed by 0.02 eV on average (0.8% of the first layer's HSE06 gap).", "notes": ["It was made by taking an H atom off, so its formation energy counts from the passivated site.", "In HSE06 the conduction band of amorphous SiO₂ reaches into the gap of diamond, to 3.82 eV, so a level or a Fermi level over that lies in that band."], "conventions": "Edges, levels and orbitals count from each functional's own valence edge of diamond, where that layer comes nearest to the defect. A formation energy has the Fermi level there, and exchanges atoms with H₂ molecules. Atoms keep their numbers in the clean stack. The near atoms' places count from the defect's centre, with z across the layers. Each is at its periodic image nearest that, so a bond may cross the cell's edge. An IAO charge is an atom's charge in our DFT code's intrinsic atomic orbitals. A distortion includes any shift of whole layers against each other, which so small a cell can exaggerate.", "the_site_in_the_clean_stack_in_HSE06": {"atoms": [{"atom": "H202", "bonds_angstrom": ["C 1.084"], "iao_charge": 0.2}, {"atom": "C193", "bonds_angstrom": ["H 1.084", "C 1.524", "C 1.526", "C 1.526"], "bond_angles_degrees": [108.6, 108.8, 108.8, 110.0, 110.2, 110.4], "iao_charge": -0.16}]}, "band_edges_eV": {"HSE06": {"diamond": {"valence": 0.0, "conduction": 5.29}, "amorphous SiO₂": {"valence": -3.65, "conduction": 3.82}}, "HISS": {"diamond": {"valence": 0.0, "conduction": 6.02}, "amorphous SiO₂": {"valence": -3.89, "conduction": 4.65}}, "TASK": {"diamond": {"valence": 0.0, "conduction": 4.32}, "amorphous SiO₂": {"valence": -3.92, "conduction": 4.58}}, "r²SCAN": {"diamond": {"valence": 0.0, "conduction": 4.35}, "amorphous SiO₂": {"valence": -3.3, "conduction": 3.06}}, "G₀W₀ from HSE06, in the bulk crystal, on HSE06's scale, with no like correction to the defect's levels": {"known_error": "G₀W₀'s edges aren't shown to be better than the hybrids'. It has no vertex terms or vibrations, its gap of Si is 1.41 eV, or 26% over the 1.12 measured at room temperature, and a start from r²SCAN made seven crystals' gaps 6 to 15% narrower.", "diamond": {"valence": -0.88, "conduction": 5.21}}}, "lowest held charges as the Fermi level rises through the gap of diamond": {"HSE06": ["+1", "0", "−1"], "HISS": ["+1", "0", "−1"], "TASK": ["0", "−1"], "r²SCAN": ["0", "−1"]}, "charge_transition_levels": [{"charges": "+1/0", "eV": {"HSE06": 0.01, "HISS": 0.14, "TASK": -0.55, "r²SCAN": -0.39}, "against diamond": {"in the gap": ["HSE06", "HISS"], "under the valence edge": ["TASK", "r²SCAN"]}, "in_HSE06": {"both_charges_can_be_the_lowest": true, "mass_weighted_distortion_angstrom_root_u": 0.6, "from the edges of diamond, eV": {"over_valence": 0.01, "under_conduction": 5.28}, "from the edges of amorphous SiO₂, eV": {"over_valence": 3.66, "under_conduction": 3.81}, "at the fixed atoms of charge +1": {"vertical_level_eV": 0.47, "relaxation_energy_eV": 0.46}, "eV in a cell of twice the area": 0.01}}, {"charges": "0/−1", "eV": {"HSE06": 3.21, "HISS": 3.76, "TASK": 2.41, "r²SCAN": 2.68}, "against diamond": {"in the gap": ["HSE06", "HISS", "TASK", "r²SCAN"]}, "in_HSE06": {"both_charges_can_be_the_lowest": true, "mass_weighted_distortion_angstrom_root_u": 0.7, "from the edges of diamond, eV": {"over_valence": 3.21, "under_conduction": 2.08}, "from the edges of amorphous SiO₂, eV": {"over_valence": 6.86, "under_conduction": 0.61}, "at the fixed atoms of charge 0": {"vertical_level_eV": 3.54, "relaxation_energy_eV": 0.32}, "at the fixed atoms of charge −1": {"vertical_level_eV": 2.85, "relaxation_energy_eV": 0.36}, "eV in a cell of twice the area": 3.2}}], "U = E(q+1) + E(q−1) − 2E(q), in eV, by q": {"0": {"HSE06": 3.2, "HISS": 3.61, "TASK": 2.96, "r²SCAN": 3.07}}, "charge_states": [{"charge": "+1", "formation_energy_eV": {"HSE06": 2.21, "HISS": 2.13, "r²SCAN": 2.5}, "in_HSE06": {"net_spin_moment_mu_B": 0, "atoms": [{"atom": "C193", "bonds_angstrom": {"C174": 1.458, "C176": 1.46, "C172": 1.46}, "bond_angles_degrees": [117.6, 117.8, 118.0], "iao_charge": 0.27, "iao_charge_in_the_clean_stack": -0.16}], "largest_move_of_a_host_atom_angstrom": {"within 5 Å": 0.25, "beyond": 0.02}, "localised_orbitals": [{"eV": 0.35, "spin": "both", "filling": 0.0, "share_on_the_near_atoms": 0.82, "largest_shares": {"C193": 0.49}}], "included_correction_for_periodic_images_eV": 0.22, "near_atoms_angstrom": {"C193": [0.0, 0.0, -0.14], "C174": [1.25, 0.72, -0.36], "C172": [0.0, -1.44, -0.38], "C176": [-1.25, 0.72, -0.35], "C156": [-1.26, 0.72, -1.95], "C154": [1.25, 0.73, -1.95], "C152": [0.0, -1.45, -1.95], "C194": [-1.25, -2.17, 0.18], "C182": [1.23, 2.19, 0.16], "C190": [1.29, -2.16, 0.11], "C198": [2.51, -0.01, 0.17], "C192": [-2.52, -0.02, 0.16], "C181": [-1.26, 2.18, 0.17], "C121": [0.0, 1.46, -2.42], "C131": [-1.26, -0.73, -2.43], "C139": [1.26, -0.73, -2.43], "O241": [1.32, -2.09, 1.47]}}, "change of HSE06's formation energy in a cell of twice the area, eV": 0.0}, {"charge": "0", "formation_energy_eV": {"HSE06": 2.23, "HISS": 2.27, "r²SCAN": 2.11}, "in_HSE06": {"net_spin_moment_mu_B": 1, "atoms": [{"atom": "C193", "bonds_angstrom": {"C174": 1.492, "C172": 1.494, "C176": 1.494}, "bond_angles_degrees": [113.7, 113.8, 114.0], "iao_charge": 0.0, "iao_charge_in_the_clean_stack": -0.16}], "largest_move_of_a_host_atom_angstrom": {"within 5 Å": 0.1, "beyond": 0.01}, "hirshfeld_spins": {"C193": 0.61}, "hyperfine_couplings_MHz": [{"atom": "C193", "isotope": "C-13", "isotropic": 223.6, "principal_values": [146.6, 146.7, 377.5]}, {"atom": "C156", "isotope": "C-13", "isotropic": 34.2, "principal_values": [28.7, 29.2, 44.6]}, {"atom": "C154", "isotope": "C-13", "isotropic": 34.1, "principal_values": [28.6, 29.2, 44.4]}, {"atom": "C174", "isotope": "C-13", "isotropic": -22.0, "principal_values": [-24.5, -23.8, -17.6]}], "localised_orbitals": [{"eV": -0.16, "spin": "up", "filling": 1.0, "share_on_the_near_atoms": 0.64, "largest_shares": {"C193": 0.37}}, {"eV": 3.31, "spin": "down", "filling": 0.0, "share_on_the_near_atoms": 0.86, "largest_shares": {"C193": 0.57}}], "included_correction_for_periodic_images_eV": 0.0, "near_atoms_angstrom": {"C193": [0.0, 0.0, 0.0], "C174": [1.25, 0.72, -0.37], "C172": [0.0, -1.44, -0.39], "C176": [-1.25, 0.72, -0.37], "C154": [1.26, 0.73, -1.92], "C156": [-1.27, 0.73, -1.92], "C152": [0.0, -1.46, -1.92], "C194": [-1.24, -2.17, 0.17], "C182": [1.24, 2.18, 0.15], "C190": [1.28, -2.16, 0.1], "C198": [2.51, 0.0, 0.16], "C192": [-2.51, -0.01, 0.15], "C181": [-1.26, 2.17, 0.17], "C121": [0.0, 1.46, -2.42], "C131": [-1.26, -0.73, -2.42], "C139": [1.26, -0.72, -2.42], "O241": [1.32, -2.09, 1.47]}}, "change of HSE06's formation energy in a cell of twice the area, eV": 0.0}, {"charge": "−1", "formation_energy_eV": {"HSE06": 5.44, "HISS": 6.03, "r²SCAN": 4.79}, "in_HSE06": {"net_spin_moment_mu_B": 0, "atoms": [{"atom": "C193", "bonds_angstrom": {"C174": 1.495, "C176": 1.497, "C172": 1.497}, "bond_angles_degrees": [109.6, 109.8, 110.0], "iao_charge": -0.45, "iao_charge_in_the_clean_stack": -0.16}], "largest_move_of_a_host_atom_angstrom": {"within 5 Å": 0.04, "beyond": 0.02}, "localised_orbitals": [{"eV": 3.2, "spin": "both", "filling": 1.0, "share_on_the_near_atoms": 0.9, "largest_shares": {"C193": 0.6}}], "included_correction_for_periodic_images_eV": 0.26, "near_atoms_angstrom": {"C193": [0.0, 0.0, 0.13], "C174": [1.22, 0.71, -0.36], "C172": [0.0, -1.41, -0.38], "C176": [-1.23, 0.71, -0.36], "C154": [1.26, 0.73, -1.9], "C156": [-1.27, 0.73, -1.9], "C152": [0.0, -1.46, -1.91], "C194": [-1.24, -2.16, 0.17], "C182": [1.23, 2.17, 0.15], "C190": [1.27, -2.15, 0.1], "C198": [2.5, 0.0, 0.16], "C192": [-2.5, -0.01, 0.15], "C181": [-1.26, 2.16, 0.17], "C121": [0.0, 1.45, -2.41], "C131": [-1.26, -0.72, -2.42], "C139": [1.26, -0.72, -2.42], "O241": [1.34, -2.11, 1.48]}}, "change of HSE06's formation energy in a cell of twice the area, eV": -0.01}], "agreement_of_the_functionals": {"formation_energies_of_one_sign": "3 of 3"}, "run_times": ["r²SCAN relaxation in our DFT code, 4 runs (293 to 294 atoms): 35 to 173 s each on 16 vCPUs (AMD EPYC, AMD EPYC 9755, Intel Xeon).", "search of the defect's forms with the learned potential PET-MAD (293 atoms): 264 s on 16 vCPUs (AMD EPYC).", "r²SCAN single point with a search for lower states in our DFT code, 4 runs (293 to 294 atoms): 80 to 174 s each on 16 vCPUs (AMD EPYC).", "r²SCAN rough single points on the proposed forms in our DFT code (293 atoms): 71 s on 16 vCPUs (AMD EPYC).", "HSE06 relaxation in our DFT code (294 atoms): 226 s on 16 vCPUs (AMD EPYC).", "HSE06 single point with a search for lower states in our DFT code (294 atoms): 32 s on one H200.", "HSE06 relaxation in our DFT code, 4 runs (293 to 587 atoms): 12 to 37 s each on one H100.", "HSE06 single point with a search for lower states in our DFT code, 6 runs (293 atoms): 934 to 4,700 s each on 16 vCPUs (AMD EPYC, Intel Xeon).", "HISS single point with a search for lower states in our DFT code, 3 runs (293 atoms): 1,469 to 2,795 s each on 16 vCPUs (AMD EPYC, Intel Xeon).", "HISS single point with a search for lower states in our DFT code (294 atoms): 50 s on one H200.", "TASK single point with a search for lower states in our DFT code, 4 runs (293 to 294 atoms): 69 to 349 s each on 16 vCPUs (AMD EPYC, Intel Xeon).", "HSE06 relaxation in our DFT code, 3 runs (587 to 588 atoms): 492 to 784 s each on 32 vCPUs (Intel Xeon)."]}